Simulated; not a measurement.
{"formula": "CsF", "space_group": "Fm-3m", "property": "relaxed structure and ground state", "method": {"name": "PBE0", "program": "dft", "in_general": "The crystal is relaxed with density functional theory in a plane-wave PAW code, using PBE0, a hybrid functional with a quarter of exact exchange, with spin. DFT starts from a learned potential's guess (PET-MAD or PET-OMat) where that lies near the starting structure, and from the starting structure too where the guess goes far. A few collinear magnetic orders are tried wherever a moment survives, and the relaxation keeps the starting symmetry unless such an order lowers it. All this is at 0 K, for perfectly ordered crystals, without zero-point energy, spin–orbit coupling, a Hubbard U or long-range dispersion forces. Here r²SCAN relaxes each crystal first and searches its magnetic orders. PBE0 then relaxes it again on a coarser k-mesh, and its energy is corrected to the usual mesh by the change that r²SCAN shows between the two. In HSE06, where we tested it, that leaves an error of about 2 meV per atom in an insulator, and up to 20 in a metal. Where both functionals give a crystal no moments and a gap of over 0.15 eV, and r²SCAN shows that the coarser mesh displaces its structure, that is corrected in the same way."}, "values": {"volume_Å3_per_atom": 27.9, "density_g_per_cm3": 4.52, "formation_energy_eV_per_atom": -2.722, "band_gap_eV": 7.91, "least_direct_gap_eV": 8.3, "magnetic_order": "none"}, "structure": {"cell": {"a": 6.066}, "sites": [["Cs", "4a", 0, 0, 0], ["F", "4b", 0.5, 0.5, 0.5]], "relaxed_in": "PBE0", "starting_structure": "a measured one from the Crystallography Open Database", "before_relaxation": {"space_group": "Fm-3m", "cell": {"a": 6.008}, "sites": [["Cs", "4a", 0, 0, 0], ["F", "4b", 0.5, 0.5, 0.5]]}}, "measured": ["Measured at an unlisted temperature: a = 6.008 Å (Wyckoff, Crystal Structures, volume 1, 1963; COD 9008621). The relaxed volume is 2.9% larger."], "notes_on_the_results": {"notes": ["Relaxed CsF: space group Fm-3m, 2 atoms in the primitive cell, 27.90 Å³ per atom, 4.52 g/cm³", "Neighbours: Cs has 6 F at 3.03 Å [CsF₆ octahedron]. F has 6 Cs at 3.03 Å.", "Formation energy: −2.722 eV per atom, from bcc Cs (space group Im-3m) and F₂ molecules.", "Magnetism: no moments.", "r²SCAN had relaxed the crystal to 27.16 Å³ per atom.", "Band gap (PBE0): 7.91 eV, indirect, from X to Γ. The least direct gap is 8.30 eV, at Γ. On this structure r²SCAN's gap is 6.04 eV, and its least direct gap is 6.25 eV."]}, "run_times": {"this_calculation": ["r²SCAN single point, 4 runs (2 atoms): from 1 s to 7 s (both of those: 9×9×9 k-mesh) on 4 vCPUs (Intel Xeon), summing to 12 s.", "r²SCAN relaxation (2 atoms, 6×6×6 k-mesh, 2 steps): 10 s on 4 vCPUs (Intel Xeon).", "PBE0 relaxation (2 atoms, 4×4×4 k-mesh, 3 steps): 17 s on 16 vCPUs (Intel Xeon).", "r²SCAN single point with band energies, 2 runs (2 atoms, 6×6×6 k-mesh): 1 s (bands at 6 k-points) and 2 s (bands at 46 k-points) on 4 vCPUs (Intel Xeon).", "PBE0 single point with band energies (2 atoms, 5×5×5 k-mesh, bands at 1 k-point): 4 s on 16 vCPUs (Intel Xeon).", "Together these used 7.3 vCPU-minutes."]}}